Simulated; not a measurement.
{"formula": "CuNiTeO6", "space_group": "P4_2nm", "property": "electric field gradients and quadrupole couplings", "method": {"name": "r²SCAN+U (U = 3 eV on Cu and 2.4 eV on Ni)", "program": "our DFT code", "known_error": "In our tests on 74 crystals, none a known magnet or with a U, 83 quadrupole couplings lay typically 10% from the measured ones, but small ones can be far off, and in four salts with nearly degenerate d orbitals Fe's Mössbauer splittings were mostly 1.6 to 3 times too large."}, "notes": ["The gradients are for atoms at rest. Vzz is the tensor's principal value of largest size. A coupling is the size of eQVzz/h, for the isotope's tabulated quadrupole moment Q (Stone, IAEA, INDC(NDS)-0833, 2021). A site's number counts its element's sites in the structure's order.", "Spin–orbit coupling is left out, which can move the gradients at and beside Te. In our tests it moved some heavy elements' by next to nothing, and Bi's in Bi₂Se₃ by over half.", "The gradient at Ni is less sure than the known error says. In our repeats of gradients over 0.3 × 10²¹ V/m² that passed our other checks, our DFT code's and VASP's sizes differed by over a quarter at 17 of 48 sites of Ni and 12 of 44 of Ir, against 4% of all others.", "The gradients are those of the magnetic state, whose order, uneven filling of the orbitals or slight distortion can give a site a gradient or an asymmetry that the structure's symmetry forbids. Where it makes a site's atoms differ, the largest is given. An NQR line leaves out the hyperfine field of that order, which would split it.", "The remaining notes are on the crystal's structure and ground state.", "r²SCAN+U can choose the wrong magnetic order, or give one to a crystal that really has none."], "caution": "Some of these results are doubtful; see the notes after them.", "structure": {"cell": {"a": 4.531, "c": 8.925}, "sites": [["Cu", "2a", 0, 0, 0], ["Ni", "2a", 0, 0, 0.3333], ["Te", "2a", 0, 0, 0.6682], ["O", "4c", 0.1946, 0.1946, 0.8312], ["O", "4c", 0.1905, 0.1905, 0.4994], ["O", "4c", 0.1952, 0.1952, 0.1696]], "relaxed_in": "r²SCAN+U (U = 3 eV on Cu and 2.4 eV on Ni)", "starting_structure": "a calculated one from the Alexandria database"}, "values": {"sites": {"Cu": {"Vzz_1e21_V_per_m2": 3.26, "asymmetry": 0.08, "Vzz_axis": "at right angles to c (towards a neighbouring O)", "isotope": "63Cu", "quadrupole_coupling_size_MHz": 17.3, "highest_NQR_line_MHz": 8.68}, "Ni": {"Vzz_1e21_V_per_m2": -5.39, "asymmetry": 0.06, "isotope": "61Ni", "quadrupole_coupling_size_MHz": 21.1, "highest_NQR_line_MHz": 10.6}, "Te": {"Vzz_1e21_V_per_m2": -5.09, "asymmetry": 0.66}, "O1": {"Vzz_1e21_V_per_m2": -15.3, "asymmetry": 0.42, "isotope": "17O", "quadrupole_coupling_size_MHz": 9.49, "highest_NQR_line_MHz": 2.76}, "O2": {"Vzz_1e21_V_per_m2": -15.6, "asymmetry": 0.32, "isotope": "17O", "quadrupole_coupling_size_MHz": 9.65, "highest_NQR_line_MHz": 2.84}, "O3": {"Vzz_1e21_V_per_m2": -14.3, "asymmetry": 0.57, "isotope": "17O", "quadrupole_coupling_size_MHz": 8.84, "highest_NQR_line_MHz": 2.51}}}, "ground_state": {"method": "r²SCAN+U", "program": "our DFT code", "energy_above_hull_meV_per_atom": 102, "magnetic_order": "ferrimagnetic"}, "notes_on_the_results": {"notes": ["Among the atoms of Cu, Vzz lies along 2 different directions.", "By Löwdin's projections, Cu's d orbitals hold 9.02 electrons, and dxy + dx²−y² − (dxz + dyz)/2 − dz² is +0.06, with z along the axis of Vzz. These counts move charge from anions to cations, so they compare only between sites with like neighbours, and to about 0.03 electron. A positive imbalance makes Vzz more positive, but uneven p orbitals, which aren't counted, often outweigh it.", "At Ni, Te, O1, O2 and O3, a coarser mesh of k-points may change the gradient by up to a quarter, or by 0.04 × 10²¹ V/m² where it is small.", "The remaining notes are on the crystal's structure and ground state.", "The electrons with a U may settle in several states, and this is the lowest that a search found in this cell.", "The crystal comes out as a metal with its U, which suits insulators: a U favours moments, and an order of charges or orbitals that would open a gap can be missed."]}, "run_times": {"this_property": ["Our DFT code, r²SCAN+U single point with electric field gradients, 2 runs (18 atoms, spin-polarised): 63 s (486 k-points) and 90 s (980 k-points) on 16 vCPUs (AMD EPYC).", "Our DFT code, r²SCAN+U single point (18 atoms, 486 k-points, spin-polarised): 69 s on 16 vCPUs (AMD EPYC).", "Together these used 59 vCPU-minutes."]}}